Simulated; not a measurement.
{"formula": "Ba3TiS5", "space_group": "I4/mcm", "property": "point defect", "of": {"defect": "Cr on Ti's site"}, "method": {"name": "r²SCAN+rVV10 supercell at one k-point, searched from several starting structures in PBEsol, corrected for its size, and set against HSE06's band edges", "program": "VASP 6.6.1, with our DFT code for the band edges and the permittivity, and pydefect 0.10.1 for the correction", "known_error": "Twenty-nine levels of Ti to Cu, nearly all in tetrahedral semiconductors, were 0.2 eV from measured ones on average, but both in gaps of over 3.5 eV were 0.8 too high; formation energies were 0.5 eV off for Schottky and Frenkel pairs, nearly all in halides, and a like calculation of neutral oxygen vacancies was 0.8 eV off."}, "notes": ["Charges from +2 to −4 were calculated, in a supercell of 72 atoms whose images lie 11.9 Å apart. There, at one mean-value k-point, away from Γ, VASP relaxed 35 defect structures with PBEsol, and then, with r²SCAN+rVV10, the best at each charge that the defect held. A relaxation stops, often at its first step in the second functional, once it is predicted to gain under 4 meV more in the first or 8 meV in the second, and that gain is counted. One that runs out of steps may have up to 50 meV left. The size correction (after Kumagai and Oba) uses a static permittivity of 14 to 24 by axis.", "The remaining notes are on the crystal's structure and ground state.", "The gap in r²SCAN+rVV10 is typically 20 to 30% too narrow, by our tests."], "caution": "Some of these results are doubtful; see the notes after them.", "values": {"host_band_gap_eV": 2.21, "stable_charges": [1, 0, -1, -2], "transition_levels": [{"charges": "+1/0", "above_valence_band_eV": 0.2, "below_conduction_band_eV": 2.0}, {"charges": "0/-1", "above_valence_band_eV": 1.35, "below_conduction_band_eV": 0.85}, {"charges": "-1/-2", "above_valence_band_eV": 2.16, "below_conduction_band_eV": 0.05}], "formation_energy_with_fermi_level_at_valence_band_top_eV": {"+2": 0.15, "+1": -0.07, "0": 0.14, "-1": 1.49, "-2": 3.66}, "formation_energy_with_fermi_level_in_mid_gap_eV": 0.14, "growth_for_these_energies": {"favours_the_defect": "most", "chemical_potentials_from_elements_at_0_K_eV": {"Cr": -2.45, "Ti": -4.91}, "in_equilibrium_with": ["solid BaS from the Materials Project", "solid BaS₃ from the Materials Project", "solid BaCr₂S₄ (structure by analogy)"]}, "unpaired_electrons": {"+1": 1, "0": 2, "-1": 3, "-2": 4}, "capture_of_a_carrier": {"charge_before": -1, "captures": "hole", "zero_phonon_line_eV": 1.35, "relaxation_energy_eV": 0.51, "mean_phonon_energy_meV": 33, "huang_rhys_factor": 15.8, "classical_barrier_to_nonradiative_capture_eV": 0.34, "emission_peak_if_radiative_eV": 0.84, "emission_width_at_300_K_eV": 0.41}}, "structure": {"cell": {"a": 8.421, "c": 13.869}, "sites": [["Ba", "4a", 0, 0, 0.25], ["Ba", "8h", 0.1612, 0.6612, 0], ["Ti", "4b", 0, 0.5, 0.25], ["S", "4c", 0, 0, 0], ["S", "16l", 0.1492, 0.6492, 0.3478]], "relaxed_in": "r²SCAN+rVV10", "starting_structure": "a measured one from the Crystallography Open Database"}, "ground_state": {"method": "r²SCAN+rVV10", "program": "our DFT code", "energy_above_hull_meV_per_atom": 0, "magnetic_order": "none"}, "notes_on_the_results": {"notes": ["Aligned by the mean electrostatic potential, HSE06's valence-band top lies 0.33 eV below r²SCAN+rVV10's, and its conduction-band bottom 0.26 eV above r²SCAN+rVV10's, whose gap is 1.61 eV with the supercell's settings. Unless it is said below, a deep level stays put while those edges move, so its depth changes by that edge's shift.", "At a charge of +1, with one unpaired electron and 77% of the atoms' spin on one Cr, it has 4 S at 2.13 Å, where Ti had 4 S at 2.24 Å. At a charge of 0, with two unpaired electrons and 93% of the atoms' spin on one Cr, it has 4 S at 2.17 Å, where Ti had 4 S at 2.24 Å. At a charge of −1, with three unpaired electrons and 92% of the atoms' spin on one Cr, it has 4 S at 2.23 Å, where Ti had 4 S at 2.24 Å. At a charge of −2, with four unpaired electrons and 90% of the atoms' spin on one Cr, it has 4 S at 2.29 to 2.33 Å, where Ti had 4 S at 2.24 Å.", "At a charge of −1 the defect can capture a hole from the valence-band top, which frees 1.35 eV. The atoms then move, by 2.7 amu^½ Å in mass-weighted distance, and give 0.51 eV to phonons, so the emission peaks at 0.84 eV. Of that relaxation, 0.18 eV is the correction for the cell's size, mostly for the ions' polarisation beyond it. The motion and its forces are only those within the cell. By the forces that set off that motion, the phonons' mean energy is 33 meV, and so the Huang–Rhys factor is 16. That makes the band 0.31 eV wide at half its height in the cold, and 0.41 eV at 300 K. The two states' parabolas cross 0.34 eV up, which is the classical barrier to capture without light. Any error in HSE06's gap passes into these energies. Stiff modes rule the phonons' mean energy, so the Huang–Rhys factor is a lower bound. This isn't the light of a transition within Cr's own d or f shells, which wasn't calculated. In our tests in GaN, this method's emission peaks were 0.15 to 0.9 eV too low.", "Where Cr has a partly filled d or f shell, its levels are less sure, since r²SCAN misplaces such a shell. That near the conduction-band bottom, and at so high a charge, (−1/−2) may not lie in the gap at all, given the error of the correction for the cell's size.", "With the Fermi level at the valence-band top, the formation energy is 10.50 eV at a charge of −4. By these runs that charge is never stable, and in a larger cell the defect may not keep it.", "With the Fermi level less than 0.07 eV above the valence-band top, or less than 0.71 eV below the conduction-band bottom, its energy is below zero, so it would form until it had pushed the Fermi level back.", "At a charge of +2, where it isn't stable, the last carriers may be the band's own, which only so small a cell holds near the defect. The level (+1/0) lies inside r²SCAN's own valence band, and would leave the gap if it moved with that edge to HSE06's. The level (−1/−2) lies inside r²SCAN's own conduction band, and would leave the gap if it moved with that edge to HSE06's. Only the nearest neighbours are listed, so longer bonds may be left out."]}, "run_times": {"this_property": ["Our DFT code, r²SCAN single point, 2 runs (18 atoms): 11 s (3×3×3 k-mesh) and 15 s (75 k-points) on 4 vCPUs (AMD EPYC).", "Our DFT code, r²SCAN single point with band energies (18 atoms, 3×3×3 k-mesh, bands at 38 k-points): 11 s on 16 vCPUs (AMD EPYC).", "Our DFT code, r²SCAN single point with band energies, 2 runs (18 atoms): 17 s (75 k-points, bands at 4 k-points) and 19 s (3×3×3 k-mesh, bands at 17 k-points) on 4 vCPUs (AMD EPYC).", "Our DFT code, HSE06 single point with band energies (18 atoms, 3×3×3 k-mesh, bands at 3 k-points): 1.9 min on 16 vCPUs (AMD EPYC).", "Our DFT code, r²SCAN DFPT Γ-point phonons, permittivity and Born charges with their ground state (18 atoms, 32 k-points, further k-points of its own for the field's response): 56 s on 16 vCPUs (AMD EPYC).", "pydefect, finite-size charge corrections, 38 runs: 2 to 3 s each on 4 vCPUs (AMD EPYC), summing to 1.9 min.", "Its runs, timed or not, include those on the perfect crystal, and any on an element, but not those behind its hull of competing phases."]}}